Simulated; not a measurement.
{"formula": "La3BiO", "space_group": "Pm-3m", "property": "relaxed structure and formation energy", "method": {"name": "r²SCAN+rVV10", "program": "our DFT code", "known_error": "On compounds with a large volume per atom in our tests, it missed measured formation enthalpies by 0.06 eV per atom and volumes by 1.7% on average. Its competing phases and elements may have used one too. Put on one zero, their energies agreed within 0.13 meV per atom in nine of ten, but about one magnetic run in fifty ended in another state."}, "notes": ["A learned potential took the relaxation's first steps, and DFT finished it. No distortion of lower symmetry was looked for, except any that an order of spins or orbitals brings, so the crystal may be unstable against one.", "The values with spin–orbit coupling rest on a further run, with no atom moved. All the others leave it out. In our tests on six compounds, our DFT code and VASP differed by 0.01 eV per atom on average in the coupling's effect on the formation energy.", "The hull is built from a list of measured and predicted phases of these elements, in the same method. Most of those were relaxed by a learned potential and then loosely by DFT, which in a few left the potential's cell as it was.", "Without spin–orbit coupling, which lowers free atoms of Tl, Pb, Bi and Po, the cohesive energy is too high.", "The states at the Fermi level are averaged over about 0.1 eV.", "The formation energy is relative to double hcp La, rhombohedral Bi and O₂ molecules.", "Our list of phases has no other structure of this formula, so none was compared."], "structure": {"cell": {"a": 5.046}, "sites": [["La", "3c", 0, 0.5, 0.5], ["Bi", "1a", 0, 0, 0], ["O", "1b", 0.5, 0.5, 0.5]], "relaxed_in": "r²SCAN+rVV10", "before_relaxation": {"source": "a calculated one from the Alexandria database", "space_group": "Pm-3m", "cell": {"a": 5.08}, "sites": [["La", "3c", 0, 0.5, 0.5], ["Bi", "1a", 0, 0, 0], ["O", "1b", 0.5, 0.5, 0.5]]}}, "values": {"formation_energy_eV_per_atom": -1.712, "energy_above_hull_meV_per_atom": 98, "cohesive_energy_eV_per_atom": 5.33, "band_gap_eV": 0.0, "states_at_fermi_level_per_eV_per_atom": 1.01, "unenhanced_sommerfeld_coefficient_mJ_per_K2_per_mol_of_atoms": 2.38, "density_g_per_cm3": 8.29, "volume_Å3_per_atom": 25.69, "magnetic_order": "none", "formation_energy_with_spin_orbit_eV_per_atom": -1.693, "band_gap_with_spin_orbit_eV": 0.0, "states_at_fermi_level_with_spin_orbit_per_eV_per_atom": 1.01, "dimensions_of_bonding": 3, "is_polar": false, "nearest_neighbours_Å": {"La–O": 2.52, "La–Bi": 3.57}, "neighbours": {"La": "2 O at 2.52 Å (180° apart), 8 La at 3.57 Å and 4 Bi at 3.57 Å", "Bi": "12 La at 3.57 Å [cuboctahedron]", "O": "6 La at 2.52 Å [OLa₆ octahedron]"}, "lowest_mixture_of_other_formulas": [{"formula": "La2Bi", "space_group": "I4/mmm", "share_of_atoms": 0.6, "formation_energy_eV_per_atom": -0.93, "structure_is_from": "the Materials Project"}, {"formula": "LaO", "space_group": "Fm-3m", "share_of_atoms": 0.4, "formation_energy_eV_per_atom": -3.13, "structure_is_from": "the Materials Project"}], "energy_above_that_mixture_meV_per_atom": 98}, "repeats": [{"of": "relaxation and ground state", "report": ["VASP relaxed La₃BiO again in r²SCAN+rVV10, from our DFT code's structure but with its own starting spins, with VASP's own PAW files and energies of the elements. Our DFT code's values are in brackets.", "It has space group Pm-3m, with a = 5.050 Å (5.046 Å).", "Formation energy: −1.714 eV per atom (−1.712).", "Volume: 25.76 Å³ per atom (25.69).", "Gap: 0.00 eV (0.00)."], "run_times": {"this_calculation": ["The learned potential PET-OMat, finite-difference Hessian to precondition DFT's relaxation, 2 runs (5 atoms): 6 to 9 s each on 4 vCPUs (AMD EPYC)."]}}], "notes_on_the_results": {"notes": ["No lower state came from starting with parallel or opposed spins. The first, coarse run had moments, which died in the relaxation."]}, "run_times": {"relaxation_and_ground_state": ["The learned potential PET-MAD, first guess at the structure, which DFT may not use (5 atoms): 7 s on 4 vCPUs (AMD EPYC).", "Our DFT code, r²SCAN+rVV10 single point, 9 runs (5 atoms): from 7 s (500 k-points, light settings) to 27 s (500 k-points, spin-polarised, light settings) on 4 vCPUs, summing to 1.9 min.", "Our DFT code, r²SCAN+rVV10 single point, 6 runs (10 atoms, spin-polarised, light settings): from 8 s (6×6×6 k-mesh) to 14 s (216 k-points) on 16 vCPUs (AMD EPYC), summing to 72 s.", "Our DFT code, r²SCAN+rVV10 relaxation (5 atoms, 500 k-points, spin-polarised, 4 steps): 8 s on 16 vCPUs (AMD EPYC).", "Our DFT code, r²SCAN+rVV10 single point with band energies (5 atoms, 500 k-points, bands at 78 k-points): 11 s on 4 vCPUs (AMD EPYC).", "Our DFT code, r²SCAN+rVV10 single point with density of states (5 atoms, 128 k-points, 1,024-point k-mesh for the density of states): 8 s on 4 vCPUs (AMD EPYC).", "Our DFT code, r²SCAN+rVV10+SOC single point with density of states (5 atoms, 128 k-points, 1,024-point k-mesh for the density of states): 8 s on 16 vCPUs (AMD EPYC).", "Together these used 33 vCPU-minutes."]}}